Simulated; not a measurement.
{"formula": "Y4OsBr4", "space_group": "C2/c", "property": "band gap under pressure", "method": {"name": "r²SCAN+rVV10, from cells of slightly less and more volume with the shape and atoms relaxed, at 0 K", "program": "dft", "known_error": "In our tests of r²SCAN on nine mostly stiff crystals without moments, the gap's dE/d ln V was on average 1.0 eV from the measured one and its dE/dP 7 meV per GPa, though a soft crystal's error per GPa can be many times that."}, "notes": ["The slopes leave out spin–orbit coupling, which can change them.", "The remaining notes are on the crystal's structure and ground state.", "With spin–orbit coupling a gap in r²SCAN+rVV10 is usually too narrow, so it needn't be nearer the real one than the gap without."], "caution": "Some of these results are doubtful; see the notes after them.", "values": {"gap_slope_with_pressure_meV_per_GPa": -21.9, "gap_slope_with_log_volume_eV": 0.9, "least_direct_gap_slope_with_log_volume_eV": null, "hydrostatic_bulk_modulus_GPa": 41.0}, "structure": {"cell": {"a": 12.519, "b": 12.398, "c": 6.568, "beta": 90.88}, "sites": [["Y", "8f", 0.0764, 0.1763, 0.4899], ["Y", "8f", 0.1751, 0.0763, 0.0101], ["Os", "4e", 0, 0.9945, 0.25], ["Br", "8f", 0.1184, 0.3045, 0.0947], ["Br", "8f", 0.1933, 0.388, 0.5964]], "relaxed_in": "r²SCAN+rVV10", "starting_structure": "a calculated one from the Materials Project"}, "ground_state": {"method": "r²SCAN+rVV10", "program": "dft", "energy_above_hull_meV_per_atom": 0, "band_gap_eV": 0.9, "band_gap_with_spin_orbit_eV": 0.78, "magnetic_order": "none"}, "notes_on_the_results": {"notes": ["With 2% less and more volume (steps of 0.02 in ln V), and the shape and atoms relaxed, the pressure changes by +0.87 and −0.77 GPa, which is a bulk modulus of 41.0 GPa. Each 1% of volume changes a by 0.48%, b by 0.31% and c by 0.21%, and the angles too.", "The r²SCAN+rVV10 gap changes by −18 meV when squeezed and by +18 meV when stretched, so dE/d ln V is 0.90 eV and dE/dP is −21.9 meV per GPa.", "The least direct gap changes by −23 meV when squeezed and by +13 meV when stretched. Those make no single slope. The squeezed side alone gives a dE/d ln V of 1.13 eV and the stretched side 0.67, and neither counts as a result.", "A slope of under 1 eV in the volume is within the method's error, so even its sign is unsure.", "The remaining notes are on the crystal's structure and ground state.", "At its size, the gap in r²SCAN+rVV10 is typically 20 to 40% too narrow, by our tests, and can be under half the real one."]}, "run_times": {"this_property": ["r²SCAN+rVV10 relaxation in a fixed cell, 9 runs (18 atoms, 72 k-points): from 10 s (3 steps) to 75 s (5 steps) on 16 vCPUs, summing to 5.4 min.", "r²SCAN+rVV10 single point with band energies, 3 runs (18 atoms, 48 k-points): from 15 s to 20 s (both of those: bands at 44 k-points) on 16 vCPUs (Intel Xeon), summing to 51 s.", "Together these used 1.7 vCPU-hours."]}}